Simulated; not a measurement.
{"formula": "C6H9NO4", "space_group": "P2_12_12_1", "property": "refractive index and optical absorption", "method": {"name": "r²SCAN+rVV10 by independent particles, moved to HSE06's gap, without excitons, local fields, phonons or spin–orbit coupling", "program": "dft", "known_error": "In our tests on three crystals of molecules or rare-gas atoms the refractive index was 6 to 9% too high, partly because their relaxed cells are denser than the measured ones."}, "notes": ["The onsets rest on HSE06's gap, which is too narrow in such crystals, and leave out excitons, which lower a real edge and so take back much of that error, or reverse it. In our two tests, that gap lay 0.3 and 0.4 eV above the measured edge of absorption.", "Coordinates of k are in the reciprocal axes of the conventional cell.", "The remaining notes are on the crystal's structure and ground state.", "In a crystal of molecules, the gap in r²SCAN+rVV10 was typically 35 to 45% narrower than by G₀W₀ in our tests."], "structure": {"cell": {"a": 5.898, "b": 10.435, "c": 10.351}, "sites": [["C", "4a", 0.0095, 0.0499, 0.1885], ["C", "4a", 0.0285, 0.4271, 0.3905], ["C", "4a", 0.0958, 0.4692, 0.5282], ["C", "4a", 0.1677, 0.4792, 0.9969], ["C", "4a", 0.1826, 0.3524, 0.9267], ["C", "4a", 0.2452, 0.3583, 0.3487], ["H", "4a", 0.0181, 0.3311, 0.883], ["H", "4a", 0.0553, 0.471, 0.0799], ["H", "4a", 0.1467, 0.0236, 0.855], ["H", "4a", 0.1073, 0.384, 0.5898], ["H", "4a", 0.1311, 0.7195, 0.265], ["H", "4a", 0.2222, 0.2751, 0.9944], ["H", "4a", 0.2014, 0.1137, 0.6079], ["H", "4a", 0.2232, 0.6405, 0.7446], ["H", "4a", 0.2369, 0.2594, 0.3828], ["O", "4a", 0.0453, 0.0636, 0.9186], ["O", "4a", 0.0739, 0.5744, 0.9123], ["O", "4a", 0.1529, 0.8419, 0.1203], ["O", "4a", 0.1718, 0.0611, 0.2636], ["N", "4a", 0.1448, 0.6428, 0.3258]], "relaxed_in": "r²SCAN+rVV10", "starting_structure": "a measured one from the Crystallography Open Database"}, "values": {"refractive_index_at_long_wavelengths": 1.62, "electronic_permittivity": 2.62, "refractive_index_at_589_nm": 1.63, "refractive_index_at_589_nm_by_polarisation": {"along a": 1.67, "along b": 1.62, "along c": 1.61}, "birefringence_at_long_wavelengths": 0.056, "birefringence_at_589_nm": 0.06, "abbe_number": 62, "onset_of_direct_absorption_at_1_per_μm_eV": 6.2, "onset_above_band_gap_eV": 0.11, "onset_of_direct_absorption_at_10_per_μm_eV": 6.65, "direct_absorption_at_589_nm_per_μm": 0, "efficiency_of_an_ideal_solar_cell_0.5_μm_thick_by_direct_absorption_percent": 0.0}, "ground_state": {"method": "r²SCAN+rVV10", "program": "dft", "energy_above_hull_meV_per_atom": 221, "magnetic_order": "none"}, "notes_on_the_results": {"notes": ["Every transition is moved up by 1.26 eV, which makes the least direct gap 6.18 eV, as in HSE06. The band gap in HSE06 is 6.10 eV, and without phonons nothing is absorbed between the two.", "The transition across r²SCAN+rVV10's least direct gap, at a point near k = (0.4, 0, 0), is weak: its Kane energy 2|p|²/m is 0.13 eV, as a mean over polarisations (0.24 along a, 0.13 along b and 0.03 along c). That is summed over the 2 transitions within about 0.03 eV of the lowest. The first transition at that point whose mean Kane energy is 1 eV or more lies 0.86 eV higher.", "The polarisations' onsets lie close together: their spread, from where one reaches 1 per μm to where all do, is 0.07 eV.", "Up to 13 eV, the mean ε₂, smoothed by 0.1 eV, has peaks of 2.1 at 7.1 eV, 0.83 at 8.4 eV and 2.4 at 11.2 eV.", "The remaining notes are on the crystal's structure and ground state.", "Its volume ends 6% smaller than in the measured structure from which it began. The calculation leaves out thermal and zero-point expansion."]}, "run_times": {"this_property": ["HSE06 single point with band energies (80 atoms, 8 k-points, bands at 5 k-points): 49 s on 16 vCPUs (AMD EPYC).", "r²SCAN+rVV10 single point with independent-particle optics (80 atoms, 24 k-points, 12-point k-mesh for the optics, 294 bands, k·p interpolation between the k-points): 61 s on 16 vCPUs (AMD EPYC).", "r²SCAN+rVV10 single point with independent-particle optics (80 atoms, 24 k-points, 1 k-point for the optics, 120 empty bands): 23 s on 16 vCPUs (AMD EPYC).", "Together these used 35 vCPU-minutes."]}}